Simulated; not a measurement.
{"film": "amorphous In–Si oxide (In:Si = 14:1)", "defect": "an oxygen vacancy", "series": "Oxygen vacancies in amorphous In–Si oxide (In:Si = 14:1), from site to site", "method": "Plane-wave PAW DFT in our DFT code, at the one k-point (¼, ¼, ¼) and at the film's own fixed lattice. r²SCAN found the structures, with the middle of a smooth cutoff at 330 eV in the searches and then at 540 eV. HSE06, DD-PBE0 and HISS are single points at those structures, at 510 eV. DD-PBE0 has 1/ε∞ = 0.252 of exact exchange, by the film's calculated ε∞, and HISS is a double range-separated hybrid. An even number of electrons was relaxed without spin, and then tested for a lower magnetic state in r²SCAN, but in the hybrids only at saddles with a narrow gap. \"HSE06, relaxed\" is no single point, but has each structure converged again in HSE06. At each charge DFT relaxed starting structures about the site, and for a full shell that stayed there a learned potential proposed more. The lowest form at the site was taken, which needn't be the lowest in the cell. Where hops were searched, it then settled, step by step, into any lower minimum that it reaches with its electrons kept, either over less than 0.2 eV or, if that minimum is no hop away, by a way no higher than its lowest hop. Values are for the settled form unless they say otherwise. A vacancy lies at that O site of the perfect film which is left over when all O are matched to those by the least movement, so it can move while trapped electrons stay on some of the same metals. An ionised one often settles at another site, and its main level then includes that move. Annealing, which wasn't done, would let an ionised one find lower sites and the glass close up further about it, and so raise its levels. Where no other start held two electrons, some moved metals or an O by 1 to 3 Å to make room for them, and how fast such a form arises is unknown. A formation energy has the Fermi level at the conduction edge, counts O from ½O₂ and H from ½H₂ at rest, and has Kumagai and Oba's correction for a charge's images. A level (q/q′) is the Fermi level at which those charges tie. Levels are counted from the same method's conduction edge in the perfect cell, with its atoms at rest, so a negative one is in the gap and a positive one in the band. That edge is at Γ, from a 2×2×2 mesh. Electrons that spread over more than a quarter of the atoms are the band's, and give no value. Atoms' shares and charges, lengths and harmonic wavenumbers are r²SCAN's. A free energy adds the ideal gas and three modes for each atom that comes or goes, and no other change in the film's vibrations or edges. To see whether the glass itself had relaxed, each full shell's form was undone, with any missing O put back in the best of up to 25 holes. A form one hop away wasn't, and may include such a gain. It's the end of one of the lowest few hops, and others may end lower. A metal counts as bonded to O and to H within 2.65 and 2.45 Å for In and 2.15 and 1.95 Å for Si. A bond to O is broken or made if it passes that by 0.15 Å on both sides. Coordinates are in Å from the O, the vacant site, the H or the middle of two H.", "film's_making": "The film is modelled by 6 cubic and periodic cells of 152 atoms, with no surface and no hydrogen of their own. They're fully oxidised (In at +3, Si at +4), so no cation dopes them, and they have no carriers. A learned potential cooled each from a melt, at 30 K/ps from 1,900 to 700 K, at no pressure. Its cations began mixed at random, and cells so small can't show whether they would separate. 1 more of this film's cells was dropped for beginning to crystallise. r²SCAN relaxed the cells to zero pressure, though a cube keeps a shear stress, mostly of 1 to 2 GPa, and aged them: it put a vacancy (neutral, and +2) or a proton at each O, or a hydride beside each metal atom, relaxed, undid that and relaxed again, and kept forms that were over 0.04 eV lower with no O–O or metal–metal bond. A wider search can still find lower ones. A sputtered or ALD film isn't made so, and its structure may differ.", "known_errors": "A random sample of defects was repeated, across some tens of amorphous oxides of In or Sn with various other cations. At the same structures, 34 r²SCAN levels differed in VASP by 0.03 eV, and 70 formation energies by 0.05 (root mean squares; 2 and 4% of the gap). From each method's conduction edge, 136 levels lay on average 0.53 eV higher in r²SCAN than in the RPA with G₀W₀'s edge, and 0.38 higher in HSE06 (20 and 14% of G₀W₀'s gap). DD-PBE0's and HISS's differed from the RPA's by 2 and 4% of it (root mean squares), though their gaps are 19 and 23% wider. None of those was a one-electron level, or that of a hydroxyl's own search. The following tests are of the same methods in amorphous In–Ga–Zn oxides, and not in this film. At 34 sites r²SCAN's search was repeated with twice the effort and another seed. Of their 60 forms, 49 kept their energy within 0.05 eV. Seven came out lower, by up to 0.4 eV (about 30% of r²SCAN's gap), and four higher, by up to 0.75. Forms in five compositions were relaxed again in cells eight times as large, in r²SCAN at the lower cutoff and with no new search. Some bare vacancies then gave their electrons to the band, and fell by 0.4 to 1.5 eV (30% of r²SCAN's gap or more), so the small cell can hold forms that a film wouldn't. They were all three neutral ones whose filled level lay within 0.3 eV of the conduction edge, three of 13 from there to 0.7, and seven of nine at +1 within 0.6, but none of 13 deeper forms. With electrons kept at the defect, 39 levels moved by 0.05 eV (root mean square; 4% of that gap), and 81 formation energies by 0.06, but 20 others, in which more than five atoms move over 0.5 Å, by 0.18 (15%). Where the ionised vacancy barely stays at its site, how far it settles depends on the search. ", "lab_check": "Nothing that this method gives for defects in this film has been checked against measurements. Against six measured amorphous oxides with Sn or Mg, HSE06's gaps were on average 31% too narrow, and HISS's and DD-PBE0's 12 and 15% off (root mean squares). What follows is of the same method in oxides of In, Ga and Zn alone. We found no measured thermodynamic level or formation energy of this defect in an amorphous film, so those and their trends with composition are unchecked. In crystalline ZnO, each method makes the vacancy deep, with no stable +1 charge, as is observed. Its filled level's depth there was 32% (1.0 eV) less than its absorption peak's energy in HSE06, which misses our bar of 0.8 eV, and 9 to 11% less in DD-PBE0 and HISS. With no bar set, 53 neutral vacancies' filled levels in amorphous InGaZnO₄ were compared with the mean optical depths of states in two sorts of transistor, which were put down to vacancies only by comparison with DFT. On average HSE06's were 17 and 31% too shallow, DD-PBE0's 36 and 13% too deep, and HISS's within 15%. HSE06's gap of amorphous InGaZnO₄ is 21% under measured ones, and DD-PBE0's and HISS's are 8 to 9% over.", "cell": {"atoms": "In56 Si4 O92", "side_Å": 12.6, "film's_density_g/cm³": 6.66}, "site": "cell 2, site 62 (In4), an O that was chosen at random, apart from its cell's others", "that_O_in_the_perfect_film": {"its_metals_(and_how_many_O_each_has)": "In at 2.15 Å (6 O), In at 2.23 Å (6 O), In at 2.31 Å (6 O), In at 2.32 Å (6 O)", "Bader_charge_e": -1.3, "electron's_potential_energy_over_the_mean_at_O_eV": 0.11, "atoms_within_3.5_Å_xyz": "O 0.00 0.00 0.00; In -2.13 0.07 -0.22; In 1.30 1.63 0.80; In 1.47 -1.19 -1.33; In -0.25 -1.59 1.67; O 2.67 0.22 -0.07; O -2.09 -0.37 1.85; O 1.47 -2.33 0.58; O -1.54 -2.46 0.20; O -1.79 0.69 -2.23; In 0.35 1.74 -2.40; O 0.59 2.91 -0.72; O 0.02 1.91 2.48; O 0.62 -0.15 -3.16; O -0.13 -2.40 -2.21; O 1.27 -0.87 3.08"}, "cell's_gap_eV": {"r²SCAN": 1.2, "HSE06": 2.15, "DD-PBE0": 2.86, "HISS": 3.07, "HSE06, relaxed": 2.23}, "calculated_static_permittivity_in_the_correction": 15.2, "charges": [{"charge": "+2", "starting_structures": "25, of which 2 went to another place or bonding", "film's_change": {"furthest_move": "In by 0.89 Å", "move_over_0.5_Å": "1 In and 3 O", "bonds_broken": "4 In–O", "bonds_made": "2 In–O"}, "atoms_within_3.5_Å_xyz": "O 1.82 0.16 -0.01; In 1.46 -1.36 -1.48; In -2.50 -0.09 -0.07; In 1.37 1.97 0.97; In -0.28 -1.83 1.82; O -1.93 -0.39 1.87; O -1.89 0.54 -1.93; O -1.55 -2.31 0.09; O 1.36 -2.43 0.56; O 0.31 2.86 -0.58; In 0.49 1.78 -2.31; O 0.53 -0.13 -3.10; O -0.02 1.93 2.55; O -0.14 -2.43 -2.31; In 2.80 -1.07 1.55; O 1.22 -0.91 3.08", "formation_energy_eV": {"r²SCAN": 2.41, "HSE06": 2.55, "DD-PBE0": 3.19, "HISS": 3.72, "HSE06, relaxed": 2.59}, "of_which_the_images'_correction_in_r²SCAN_eV": 0.4}, {"charge": "+1", "starting_structures": "3, of which 3 gave electrons to the conduction band", "no_form": "r²SCAN found none here, and the hybrids weren't tried."}, {"charge": "0", "starting_structures": "39, of which 27 gave electrons to the conduction band", "trapped_electrons": {"of_the_highest_filled_level": "In with 3 O has 19% (and gains 0.71 e), In with 4 O has 11% (and gains 0.35 e)", "closest_of_those_metals": "In–In at 3.05 Å, against 3.90 in the perfect film"}, "film's_change": {"furthest_move": "In by 0.85 Å", "move_over_0.5_Å": "1 In", "bonds_broken": "1 In–O"}, "atoms_within_3.5_Å_xyz": "In 0.52 1.33 0.58; In -2.17 0.11 -0.18; O 2.25 0.25 -0.12; In -0.32 -1.72 1.80; In 1.60 -1.32 -1.47; O 1.37 -2.27 0.56; O -2.11 -0.40 1.88; O -1.72 0.67 -2.20; O -1.52 -2.47 0.21; O 0.64 2.93 -0.79; In 0.48 1.77 -2.52; O -0.12 1.89 2.53; O 0.66 -0.18 -3.15; O -0.08 -2.44 -2.20; In 2.84 -0.96 1.61; O 1.21 -0.86 3.10", "trapped_electrons'_Kohn–Sham_level_eV": {"r²SCAN": -0.31, "HSE06": -0.76, "DD-PBE0": -1.41, "HISS": -1.2, "HSE06, relaxed": -0.88}, "formation_energy_eV": {"r²SCAN": 3.91, "HSE06": 3.53, "DD-PBE0": 3.56, "HISS": 3.96, "HSE06, relaxed": 3.51}}], "level_(+2/0)_from_the_conduction_edge_eV": {"r²SCAN": 0.75, "HSE06": 0.49, "DD-PBE0": 0.19, "HISS": 0.12, "HSE06, relaxed": 0.46}, "stable_charge_at_the_conduction_edge,_before_any_hop": {"r²SCAN": "+2", "HSE06": "+2", "DD-PBE0": "+2", "HISS": "+2", "HSE06, relaxed": "+2"}, "those_methods_agree_on_it": true, "notes": ["At charge 0, r²SCAN's search found a way under 0.2 eV high on which it gives electrons to the conduction band."], "note_on_the_runs": "A run of rough relaxations has up to four, with the time of all and the steps of the longest.", "run_times": ["rough r²SCAN relaxations of a search, in our DFT code, 30 runs (151 to 152 atoms): 66 to 897 s each on 4 vCPUs (AMD EPYC, Intel Xeon).", "relaxations with a learned potential, and not DFT, 2 runs (151 atoms): 3 to 6 s each on one shared H100.", "r²SCAN relaxation and single point, in our DFT code, 3 runs (151 to 152 atoms): 125 to 345 s each on 8 vCPUs (AMD EPYC, Intel Xeon).", "single points in HSE06, DD-PBE0, HISS, with the search for lower states, in our DFT code, 2 runs (151 to 152 atoms): 556 to 746 s each on 16 vCPUs (AMD EPYC).", "HSE06 relaxation and single point, in our DFT code, 2 runs (151 to 152 atoms): 322 to 635 s each on 16 vCPUs (AMD EPYC, Intel Xeon).", "single points in HSE06, DD-PBE0, HISS, with the search for lower states, in our DFT code (151 atoms): 50 s on one H100.", "HSE06 relaxation and single point, in our DFT code (151 atoms): 21 s on one H100.", "the molecule O₂ in each method, in our DFT code (2 atoms): 72 s on one H200.", "r²SCAN force constants by finite differences, in our DFT code (152 atoms): 178 s on 8 vCPUs (AMD EPYC).", "single points in r²SCAN, HSE06, DD-PBE0, HISS, with the search for lower states, in our DFT code (152 atoms): 1,918 s on 32 vCPUs (AMD EPYC).", "single points in HSE06, with the search for lower states, in our DFT code (152 atoms): 38 s on one H100."]}